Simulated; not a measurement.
{"formula": "K4FeO4", "space_group": "P-1", "property": "band gap", "method": {"name": "HSE06, without phonons or spin–orbit coupling", "program": "dft", "known_error": "In our tests on 44 magnetic insulators of 3d metals, HSE06 missed the measured gap, mostly an edge of absorption, by 0.7 eV on average, and was usually too wide."}, "notes": ["Whether the gap is direct is judged in the zone of the magnetic cell, which is twice as large as the crystal's primitive cell and folds its bands.", "Excitations within a partly filled d shell can absorb light far below this gap.", "The remaining notes are on the crystal's structure and ground state.", "r²SCAN+U can choose the wrong magnetic order, or give one to a crystal that really has none."], "structure": {"cell": {"a": 6.248, "b": 6.37, "c": 9.216, "alpha": 71.22, "beta": 80.73, "gamma": 72.39}, "sites": [["K", "2i", 0.2052, 0.1834, 0.4844], ["K", "2i", 0.249, 0.4235, 0.0912], ["K", "2i", 0.2657, 0.0426, 0.8656], ["K", "2i", 0.2788, 0.5705, 0.6512], ["Fe", "2i", 0.2459, 0.822, 0.2578], ["O", "2i", 0.0369, 0.0974, 0.2345], ["O", "2i", 0.068, 0.6305, 0.3013], ["O", "2i", 0.435, 0.8346, 0.3814], ["O", "2i", 0.4505, 0.713, 0.1181]], "relaxed_in": "r²SCAN+U (U = 2.5 eV on Fe)", "starting_structure": "a guess, made by putting other elements into another crystal's structure, and relaxing or resizing it with learned potentials"}, "values": {"band_gap_eV": 2.6, "gap_type": "indirect, but nearly direct", "least_direct_gap_eV": 2.62, "sizes_of_the_largest_moments_within_atomic_spheres_μB": {"Fe": 3.03, "O": 0.13}}, "ground_state": {"method": "r²SCAN+U", "program": "dft", "energy_above_hull_meV_per_atom": 0, "band_gap_eV": 1.33, "magnetic_order": "antiferromagnetic"}, "run_times": {"this_property": ["HSE06 single point with band energies (36 atoms, 18 k-points, bands at 8 k-points, spin-polarised): 1.7 min on 32 vCPUs (Intel Xeon)."]}}